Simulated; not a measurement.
{"formula": "Ag2Pb3Br8", "space_group": "C2/m", "property": "Bader charges", "method": {"name": "r²SCAN+rVV10, with Bader's analysis of the density", "program": "our DFT code", "known_error": "In our tests on over 100 crystals, our DFT code's and VASP's mean charges of an element differed by 0.01 e in the median, and by about 0.3 e at most, in perchlorates, where our DFT code's match a calculation with all the electrons."}, "notes": ["Sites are numbered by element in the order of the structure's list, and are given only where an element's atoms differ by 0.05 e or more.", "A Bader charge is not an oxidation state: in a salt it's usually smaller, and in an alloy it also counts how the atoms share the space.", "Our own script averages the atoms' charges, and gives any maximum of the density on a bond between two like atoms of a non-metal or metalloid to those atoms.", "The values leave out spin–orbit coupling.", "The remaining notes are on the crystal's structure and ground state.", "r²SCAN+rVV10 puts Cu's and Ag's filled d levels too high, so such a compound's gap is typically 1 to 2 eV too narrow, and can close.", "With spin–orbit coupling a gap in r²SCAN+rVV10 is usually too narrow, so it needn't be nearer the real one than the gap without."], "values": {"mean_charges_e": {"Ag": 0.48, "Pb": 1.2, "Br": -0.57}, "charges_of_unlike_sites_e": {"Br1": -0.61, "Br2": -0.55, "Br3": -0.56}, "mean_basin_volumes_Å3": {"Ag": 22.4, "Pb": 25.4, "Br": 37.5}}, "structure": {"cell": {"a": 13.421, "b": 8.927, "c": 7.704, "beta": 112.59}, "sites": [["Ag", "4i", 0.3813, 0, 0.9217], ["Pb", "2a", 0, 0, 0], ["Pb", "4h", 0, 0.2542, 0.5], ["Br", "4i", 0.1352, 0, 0.7582], ["Br", "4i", 0.3674, 0, 0.2558], ["Br", "8j", 0.131, 0.2446, 0.2578]], "relaxed_in": "r²SCAN+rVV10", "starting_structure": "a calculated one from the Alexandria database"}, "ground_state": {"method": "r²SCAN+rVV10", "program": "our DFT code", "energy_above_hull_meV_per_atom": 44, "magnetic_order": "none"}, "run_times": {"this_property": ["Our DFT code, r²SCAN+rVV10 single point with Bader charges (13 atoms, 105 k-points): 14 s on 16 vCPUs (Intel Xeon)."]}}